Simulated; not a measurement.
{"formula": "Mn3B7O13Cl", "space_group": "F-43c", "property": "phonon spectrum", "method": {"name": "harmonic phonons by finite displacements in r²SCAN+U", "program": "Our DFT code for the forces and phonopy 4.13 for the interpolation, with our own scripts for the force constants and sums", "known_error": "In our tests of r²SCAN, 11 of 136 crystals with a measured structure had an imaginary mode, and in 7 crystals whose lowest mode was at 20i to 73i cm⁻¹, VASP's lay within 9 cm⁻¹ of it."}, "notes": ["The force constants are from frozen waves at 4 distinct wavevectors, on a superlattice that is at least 17 Å across.", "Its magnetic state has less symmetry than its space group, as has any distortion that comes with it, which can split modes, and where it makes two kinds of one named point, the softer is listed.", "The LO–TO splitting is from Born charges and ε∞ found by perturbation theory in our DFT code with PBEsol+U, on the crystal as relaxed in PBEsol+U, with a U of 3.9 eV on Mn, so the longitudinal modes and the highest frequency are less sure than the rest.", "The zone's boundary is listed only where a wave doubles the cell.", "The dispersion's lines are in the reciprocal axes of the conventional cell, and run from Γ up to the wave that doubles the primitive cell. A point with * is interpolated, which is least sure for the lowest branches, and can make a real mode imaginary. At ζ = 0 the longitudinal modes have their shift for that direction. The moments make some equivalent directions unlike. Each line is only one of those, and its indices don't say which. Only the lowest and the highest modes are listed, and … stands for the rest.", "A negative frequency is an imaginary one.", "The remaining notes are on the crystal's structure and ground state.", "In our tests on oxides of divalent Mn or Ni, the gap in r²SCAN with a U was mostly too narrow, by up to 1.8 eV.", "r²SCAN+U can choose the wrong magnetic order, or give one to a crystal that really has none."], "caution": "Some of these results are doubtful; see the notes after them.", "values": {"has_imaginary_modes": true, "most_imaginary_frequency_cm-1": -92, "most_imaginary_at": "Γ", "highest_frequency_cm-1": 1276, "optical_frequencies_at_gamma_cm-1": [-92, -92, -92, -43, -43, 97, 97, 97, 125, 125, 125, 135, 162, 162, 162, 167, 167, 167, 197, 197, 197, 200, 200, 200, 218, 218, 225, 225, 225, 234, 234, 234, 282, 282, 282, 324, 324, 324, 330, 330, 330, 346, 360, 360, 360, 364, 391, 391, 391, 410, 410, 432, 432, 432, 458, 458, 469, 469, 469, 478, 478, 478, 506, 506, 506, 554, 554, 554, 568, 568, 568, 601, 601, 601, 612, 620, 620, 620, 622, 622, 633, 675, 675, 675, 677, 677, 677, 723, 750, 750, 802, 802, 802, 804, 804, 804, 868, 868, 879, 879, 879, 898, 936, 960, 960, 960, 963, 963, 963, 965, 965, 965, 968, 968, 968, 977, 977, 1056, 1056, 1056, 1067, 1071, 1071, 1071, 1089, 1089, 1089, 1140, 1140, 1140, 1144, 1144, 1171, 1171, 1171, 1186, 1229, 1229, 1243, 1243, 1243], "frequencies_at_zone_boundary_cm-1": {"X": [-90, -90, -85, -45, 59, 96, 97, 97, 105, 109, 109, 114, 114, 116, 125, 125, 140, 140, 161, 195, 197, 197, 204, 215, 215, 216, 237, 238, 241, 251, 251, 260, 264, 264, 266, 270, 280, 282, 282, 301, 301, 306, 313, 322, 322, 333, 359, 363, 363, 387, 387, 387, 394, 417, 420, 437, 437, 442, 442, 449, 476, 479, 479, 499, 507, 508, 508, 512, 540, 540, 542, 556, 557, 559, 559, 570, 610, 610, 621, 621, 627, 634, 638, 638, 650, 659, 659, 720, 720, 737, 757, 766, 775, 780, 785, 785, 817, 817, 843, 853, 859, 859, 860, 872, 888, 937, 945, 945, 958, 961, 965, 965, 967, 968, 968, 969, 972, 972, 973, 1000, 1044, 1052, 1052, 1081, 1081, 1103, 1112, 1112, 1114, 1127, 1127, 1127, 1143, 1152, 1162, 1175, 1175, 1189, 1197, 1216, 1216, 1235, 1235, 1276], "L": [-73, -73, -73, -73, 50, 50, 96, 96, 96, 96, 117, 117, 133, 133, 133, 133, 174, 174, 174, 174, 182, 182, 200, 200, 214, 214, 214, 214, 217, 217, 253, 253, 264, 264, 264, 264, 292, 292, 292, 292, 320, 320, 328, 328, 332, 332, 332, 332, 393, 393, 393, 393, 400, 400, 437, 437, 453, 453, 453, 453, 475, 475, 475, 475, 503, 503, 521, 521, 521, 521, 565, 565, 571, 571, 571, 571, 611, 611, 617, 617, 617, 617, 635, 635, 661, 661, 699, 699, 699, 699, 773, 773, 778, 778, 778, 778, 830, 830, 830, 830, 843, 843, 912, 912, 913, 913, 913, 913, 965, 965, 965, 965, 966, 966, 973, 973, 973, 973, 1001, 1001, 1057, 1057, 1063, 1063, 1063, 1063, 1121, 1121, 1122, 1122, 1122, 1122, 1155, 1155, 1166, 1166, 1166, 1166, 1230, 1230, 1230, 1230, 1243, 1243]}, "dispersion_cm-1": {"(ζ, 0, 0)": {"ζ = 0": [-92, -92, -83, -43, -43, 0, 0, 0, 97, 97, 97, 125, 125, 127, 135, 162, 162, 162, 167, 167, 169, 197, 197, "…", 1228, 1229, 1239, 1243, 1243, 1243], "ζ = 1/2*": [-91, -91, -68, -45, -42, 63, 63, 97, 98, 99, 101, 121, 121, 122, 144, 144, "…", 1223, 1235, 1240, 1240, 1265], "ζ = 1": [-90, -90, -85, -45, 59, 95, 97, 97, 105, 109, 109, 114, 114, 116, 125, 125, 140, 140, "…", 1197, 1216, 1216, 1235, 1235, 1276]}, "(ζ, ζ, 0)": {"ζ = 0": [-92, -92, -83, -43, -43, 0, 0, 0, 97, 97, 97, 125, 125, 127, 135, 162, 162, 162, 167, 167, 169, 197, 197, "…", 1228, 1229, 1239, 1243, 1243, 1243], "ζ = 1/2*": [-89, -74, -73, -60, -5, 82, 86, 89, 98, 106, 111, 117, 122, 131, 140, "…", 1227, 1228, 1232, 1251, 1251], "ζ = 1": [-90, -90, -85, -45, 59, 95, 97, 97, 105, 109, 109, 114, 114, 116, 125, 125, 140, 140, "…", 1197, 1216, 1216, 1235, 1235, 1276]}, "(ζ, ζ, ζ)": {"ζ = 0": [-92, -92, -83, -43, -43, 0, 0, 0, 97, 97, 97, 125, 125, 127, 135, 162, 162, 162, 167, 167, 169, 197, 197, "…", 1228, 1229, 1239, 1243, 1243, 1243], "ζ = 1/4*": [-87, -87, -66, -55, -55, 60, 60, 93, 96, 100, 100, 124, 125, 125, 135, 151, "…", 1228, 1238, 1238, 1240, 1243], "ζ = 1/2": [-73, -73, -73, -73, 50, 50, 96, 96, 96, 96, 117, 117, 133, 133, 133, 133, 174, 174, 174, 174, 182, 182, 200, 200, 214, 214, 214, 214, 217, 217, 253, 253, "…", 1122, 1122, 1122, 1122, 1155, 1155, 1166, 1166, 1166, 1166, 1230, 1230, 1230, 1230, 1243, 1243]}}, "density_of_states": {"bin_width_cm-1": 100, "percent_of_modes": [3, 10, 11, 9, 9, 8, 8, 6, 6, 11, 5, 8, 4], "percent_imaginary": 3.0}, "mean_frequency_cm-1": null, "zero_point_energy_meV_per_atom": null, "vibrational_entropy_J_per_K_mol_atoms": null, "isochoric_heat_capacity_J_per_K_mol_atoms": null}, "structure": {"cell": {"a": 12.251}, "sites": [["Mn", "24c", 0, 0.25, 0.25], ["B", "24d", 0.25, 0, 0], ["B", "32e", 0.0797, 0.0797, 0.0797], ["O", "8a", 0, 0, 0], ["O", "96h", 0.0218, 0.0945, 0.18], ["Cl", "8b", 0.25, 0.25, 0.25]], "relaxed_in": "r²SCAN+U (U = 1.7 eV on Mn)", "starting_structure": "a calculated one from the Materials Cloud three-dimensional crystals database, as copied in the data set Massive Atomic Diversity"}, "ground_state": {"method": "r²SCAN+U", "program": "our DFT code", "energy_above_hull_meV_per_atom": 14, "magnetic_order": "antiferromagnetic"}, "notes_on_the_results": {"notes": ["There are imaginary modes at 4 of the 4 wavevectors that were calculated. The lowest calculated mode is 92i cm⁻¹ at Γ. It has 71% of its kinetic energy on Mn and 25% on Cl. Cl moves furthest. So the crystal would distort at 0 K, unless zero-point motion prevents it. Heat can make such a structure stable, which harmonic phonons can't show.", "The optical frequencies at Γ are without the shift of the longitudinal modes, which takes none above the highest.", "The sums over the modes don't count as values, since they need every mode to be real. With every imaginary mode, which is 3.0% of all, taken as a real one of the same size, the sums over the zone give a mean frequency of 601 cm⁻¹, a zero-point energy of 111.7 meV per atom, and at 298 K an entropy of 12.7 and a heat capacity of 13.8 J/(K·mol of atoms). The lowest gap in the spectrum runs from 1038 to 1044 cm⁻¹.", "The forces are those of its calculated antiferromagnetic order at 0 K.", "The remaining notes are on the crystal's structure and ground state.", "The crystal lies 14 meV per atom above another structure of this formula, one from the Materials Project in space group Pca2_1.", "In rougher runs, whose k-points may differ, another magnetic order lies only 1.6 meV per Mn above the one that is given, and has a gap in r²SCAN+U that is about 0.4 eV narrower."]}, "run_times": {"this_property": ["Our DFT code, r²SCAN+U single point, 219 runs (spin-polarised): from 20 s (48 atoms, 32 k-points) to 97 s (96 atoms, 16 k-points) on 16 vCPUs, summing to 3.6 h.", "Our DFT code, PBEsol+U single point, 2 runs (48 atoms, spin-polarised): 9 s (3×3×3 k-mesh) and 31 s (108 k-points) on 16 vCPUs (AMD EPYC).", "Our DFT code, PBEsol+U relaxation (48 atoms, 3×3×3 k-mesh, spin-polarised, 12 steps): 55 s on 16 vCPUs (AMD EPYC).", "Our DFT code, PBEsol+U single point with band energies, 2 runs (48 atoms, 108 k-points, spin-polarised): 59 s (bands at 25 k-points) and 81 s (bands at 43 k-points) on 16 vCPUs (AMD EPYC).", "Our DFT code, PBEsol+U DFPT permittivity and Born charges with their ground state (48 atoms, 3×3×3 k-mesh, further k-points of its own for the field's response, spin-polarised): 75 s on 16 vCPUs (AMD EPYC).", "phonopy, phonon spectrum and thermal properties from given force constants (48 atoms): 20 s on 4 vCPUs (AMD EPYC).", "phonopy, phonon density of states from given force constants (48 atoms): 11 s on 4 vCPUs (AMD EPYC).", "phonopy, phonon dispersion from given force constants (48 atoms): 3 s on 4 vCPUs (AMD EPYC).", "Together these used 59 vCPU-hours."]}}